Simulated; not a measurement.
{"formula": "BaIn11Ga", "space_group": "C2/m", "property": "plasma frequency and Fermi velocity", "method": {"name": "r²SCAN", "program": "The DFT code and BoltzTraP2 26.3.1", "known_error": "In our tests on 28 metals, its plasma frequencies missed the measured ones by 13% in the median and were mostly too high, most of all in the magnets Fe and FeSn, at 1.7 and 2.6 times the measured."}, "notes": ["BoltzTraP2 interpolated the bands from 10368 irreducible k-points. The sums over the Fermi surface are at 300 K, without spin–orbit coupling. The plasma frequency is Drude's, unscreened. All electrons are taken to have one mean free path λ, which isn't calculated. Correlations that make electrons heavier are left out."], "structure": {"cell": {"a": 6.241, "b": 14.167, "c": 8.391, "beta": 105.17}, "sites": [["Ba", "2a", 0, 0, 0], ["In", "2c", 0, 0, 0.5], ["In", "4e", 0.25, 0.25, 0], ["In", "8j", 0.1081, 0.3923, 0.2273], ["In", "8j", 0.1967, 0.1747, 0.3614], ["Ga", "2d", 0, 0.5, 0.5]], "relaxed_in": "r²SCAN", "starting_structure": "a calculated one from the Alexandria database"}, "values": {"plasma_frequency_eV": 5.38, "rms_fermi_velocity_1e5_m_per_s": 8.44, "resistivity_times_mean_free_path_1e-16_ohm_m2": 15.2, "lowest_plasma_frequency_eV": 5.25, "highest_plasma_frequency_eV": 5.52, "resistivity_times_mean_free_path_along_best_axis_1e-16_ohm_m2": 14.7, "resistivity_times_mean_free_path_along_worst_axis_1e-16_ohm_m2": 15.6}, "ground_state": {"method": "r²SCAN", "program": "dft", "energy_above_hull_meV_per_atom": 61, "magnetic_order": "none"}, "notes_on_the_results": {"notes": ["The plasma frequency is 5.52 eV at 8° from [10−1], 5.37 along b and 5.25 at 23° from the normal to the bc plane, with a root mean square of 5.38. On their own k-mesh, these sums have 0.43 states per eV and atom at the Fermi level.", "The resistivity times λ is 14.7 × 10⁻¹⁶ Ω m² at 4° from [10−1], 15.3 along b and 15.6 at 13° from [101], with a harmonic mean of 15.2."]}, "run_times": {"this_property": ["r²SCAN single point with band energies, 17 runs (13 atoms, 160 k-points): from 17 s (bands at 77 k-points) to 2.0 min (bands at 1,841 k-points) on 16 vCPUs (AMD EPYC), summing to 20 min.", "BoltzTraP2, band interpolation and Boltzmann transport, 4 runs (13 atoms): from 6 s (7 bands, 77 irreducible k-points) to 15 s (9 bands, 1,290 irreducible k-points) on 4 vCPUs (Intel Xeon), summing to 36 s.", "BoltzTraP2, band interpolation and Boltzmann transport, 2 runs (13 atoms, 9 bands): 48 s (3,682 irreducible k-points) and 5.5 min (10,368 irreducible k-points) on 32 vCPUs (AMD EPYC).", "Together these used 8.6 vCPU-hours."]}}